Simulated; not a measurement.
{"formula": "Mg4SnGe", "space_group": "R-3m", "property": "electric field gradients and quadrupole couplings", "method": {"name": "r²SCAN", "program": "dft", "known_error": "In our tests on 74 crystals, 83 quadrupole couplings of various elements lay typically 10% from the measured ones, and within 25% four times in five, though small ones can be far off."}, "notes": ["The gradients are for atoms at rest. Vzz is the tensor's principal value of largest size. A coupling is the size of eQVzz/h, for the isotope's tabulated quadrupole moment Q (Stone, IAEA, INDC(NDS)-0833, 2021). A site's number counts its element's sites in the structure's order.", "Spin–orbit coupling is left out, which can move the gradients at and beside Sn. In our tests it moved some heavy elements' by next to nothing, and Bi's in Bi₂Se₃ by over half.", "The remaining notes are on the crystal's structure and ground state.", "With spin–orbit coupling a gap in r²SCAN is usually too narrow, so it needn't be nearer the real one than the gap without."], "caution": "The crystal's structure or ground state is in some doubt; see the notes after the results.", "values": {"sites": {"Mg1": {"Vzz_1e21_V_per_m2": 0.015, "asymmetry": 0.0, "Vzz_axis": "along c (towards a neighbouring Sn)", "isotope": "25Mg", "quadrupole_coupling_size_MHz": 0.075, "highest_NQR_line_MHz": 0.022}, "Mg2": {"Vzz_1e21_V_per_m2": -0.094, "asymmetry": 0.0, "Vzz_axis": "along c (towards a neighbouring Ge)", "isotope": "25Mg", "quadrupole_coupling_size_MHz": 0.45, "highest_NQR_line_MHz": 0.135}, "Sn": {"Vzz_1e21_V_per_m2": 3.58, "asymmetry": 0.0}, "Ge": {"Vzz_1e21_V_per_m2": -2.54, "asymmetry": 0.0, "isotope": "73Ge", "quadrupole_coupling_size_MHz": 12.0, "highest_NQR_line_MHz": 2.01}}}, "structure": {"cell": {"a": 4.647, "c": 22.73}, "sites": [["Mg", "6c", 0, 0, 0.1279], ["Mg", "6c", 0, 0, 0.3785], ["Sn", "3a", 0, 0, 0], ["Ge", "3b", 0, 0, 0.5]], "relaxed_in": "r²SCAN", "starting_structure": "a calculated one from the Alexandria database"}, "ground_state": {"method": "r²SCAN", "program": "dft", "energy_above_hull_meV_per_atom": 18, "magnetic_order": "none"}, "notes_on_the_results": {"notes": ["The remaining notes are on the crystal's structure and ground state.", "In r²SCAN, a gap as narrow as this crystal's is often half the real one, or less."]}, "run_times": {"this_property": ["r²SCAN single point with electric field gradients (6 atoms, 256 k-points): 6 s on 4 vCPUs (AMD EPYC)."]}}